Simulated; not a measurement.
{"formula": "K4OsO5", "space_group": "C2", "property": "effective masses", "method": {"name": "r²SCAN without spin–orbit coupling or phonons, as the bare bands' conductivity masses, averaged over each edge's carriers at 300 K", "program": "The DFT code and BoltzTraP2 26.3.1"}, "notes": ["A carrier's mass is the harmonic mean over directions.", "The distance to the next band is the least at one k-point, among the states within 0.1 eV of the edge.", "Spin–orbit coupling on its heavy atoms can change the masses markedly.", "The moments are held in their order, which a real crystal may have lost at 300 K. Another order, even of nearly the same energy, can halve or double a heavy mass.", "Values are capped at 50 mₑ. A heavier mass is only rough, and the interpolation's noise can make it far too light.", "The remaining notes are on the crystal's structure and ground state.", "With spin–orbit coupling a gap in r²SCAN is usually too narrow, so it needn't be nearer the real one than the gap without.", "The magnetic orders were compared without spin–orbit coupling, which is strong on Os, and can change which is lowest.", "r²SCAN can choose the wrong magnetic order, or give one to a crystal that really has none."], "caution": "Some of these results are doubtful; see the notes after them.", "structure": {"cell": {"a": 11.155, "b": 5.653, "c": 7.565, "beta": 130.4}, "sites": [["K", "4c", 0.1206, 0, 0.8314], ["K", "4c", 0.1943, 0.5343, 0.6033], ["Os", "2a", 0, 0.4833, 0], ["O", "2a", 0, 0.1642, 0], ["O", "4c", 0.0739, 0.493, 0.8235], ["O", "4c", 0.1838, 0.6216, 0.2456]], "relaxed_in": "r²SCAN", "starting_structure": "a calculated one from the Alexandria database"}, "values": {"electron_mass_mₑ": 16, "electron_masses_by_direction_mₑ": {"along b": 5.9, "along a": "over 50", "normal to the ab plane": "over 50"}, "electron_density_of_states_mass_mₑ": 14, "effective_density_of_conduction_states_at_300_K_per_cm3": 1.3e+21, "distance_to_the_next_conduction_band_of_its_spin_eV": 0.01, "hole_mass_mₑ": "over 50", "hole_masses_by_direction_mₑ": {"along b": 48, "at 8° from the normal to the ab plane": "over 50", "at 8° from a": "over 50"}, "hole_density_of_states_mass_mₑ": 23, "effective_density_of_valence_states_at_300_K_per_cm3": 2.8e+21, "distance_to_the_next_valence_band_of_its_spin_eV": 0.01}, "ground_state": {"method": "r²SCAN", "program": "dft", "energy_above_hull_meV_per_atom": 24, "magnetic_order": "antiferromagnetic"}, "notes_on_the_results": {"notes": ["Electrons: 5.89 mₑ along b, 78 along a and 220 normal to the ab plane, with a harmonic mean of 16.0. Their density-of-states mass, with all bands and valleys, is 13.6 mₑ. At the edge's own wavevector, the next band of its spin lies 0.14 eV higher. Among the states within 0.1 eV of the edge, that vertical distance falls to about 0.01 eV.", "Holes: 48.3 mₑ along b, 62 at 8° from the normal to the ab plane and 170 at 8° from a, with a harmonic mean of 70. Their density-of-states mass, with all bands and valleys, is 23.2 mₑ. At the edge's own wavevector, the next band of its spin lies 0.05 eV lower. Among the states within 0.1 eV of the edge, that vertical distance falls to about 0.01 eV.", "The gap of these bands, 1.32 eV, is well under HSE06's, 2.56, so their edges may be other states than the real ones, or have other shapes.", "The magnetic cell is twice as large as the crystal's primitive cell. That folds the bands, so the next band can be the same one, brought from another wavevector.", "The remaining notes are on the crystal's structure and ground state.", "The crystal's relaxation began in space group I4 with 10 atoms in the primitive cell, and didn't keep that symmetry.", "The crystal lies 24 meV per atom above another structure of this formula, one built by analogy with a form of K₄MoO₅, in space group P-1.", "Without a U, the gap in r²SCAN of a compound with moments on an open d shell can be several times too narrow."], "on_the_method": {"known_error": "We have no test on magnets or on bands as narrow as its electrons' and holes', whose masses depend strongly on the functional, and whose real carriers often hop as small polarons."}}, "run_times": {"this_property": ["r²SCAN single point with band energies, 5 runs (20 atoms, 120 k-points, spin-polarised): from 31 s (bands at 2 k-points) to 4.7 min (bands at 274 k-points) on 16 vCPUs (Intel Xeon), summing to 12 min.", "BoltzTraP2, band interpolation and Boltzmann transport (20 atoms, 10 bands, 284 irreducible k-points): 8 s on 4 vCPUs (AMD EPYC).", "Together these used 3.1 vCPU-hours."]}}